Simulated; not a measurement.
{"formula": "Li3AmBr6", "space_group": "C2", "property": "electric field gradients and quadrupole couplings", "method": {"name": "r²SCAN+rVV10", "program": "dft", "known_error": "In our tests on 74 crystals, none a known magnet or with a U, 83 quadrupole couplings lay typically 10% from the measured ones, but small ones can be far off, and in four salts with nearly degenerate d orbitals Fe's Mössbauer splittings were mostly 1.6 to 3 times too large."}, "notes": ["The gradients are for atoms at rest. Vzz is the tensor's principal value of largest size. A coupling is the size of eQVzz/h, for the isotope's tabulated quadrupole moment Q (Stone, IAEA, INDC(NDS)-0833, 2021). A site's number counts its element's sites in the structure's order.", "Spin–orbit coupling is left out, which can move the gradients at and beside Am. In our tests it moved some heavy elements' by next to nothing, and Bi's in Bi₂Se₃ by over half.", "The gradients are those of the magnetic state, whose order, uneven filling of the orbitals or slight distortion can give a site a gradient or an asymmetry that the structure's symmetry forbids. Where it makes a site's atoms differ, the largest is given. An NQR line leaves out the hyperfine field of that order, which would split it.", "The remaining notes are on the crystal's structure and ground state.", "Nearly all the compounds of Am from which the hull is built are copies of like elements' compounds, so a missing competing phase is likelier than usual.", "A partly filled 5f shell has several states in r²SCAN, and a calculation can end in one that is up to 0.1 eV per atom above the lowest, with another gap and another ranking of the magnetic orders. In our tests against measurement, r²SCAN bound trivalent americium too weakly, by about 0.8 eV for each Am atom, and tetravalent by 0.4. So it can make americium divalent where it really isn't.", "The ground state's moments on americium are the spins alone, without the orbital moments that spin–orbit coupling brings. In trivalent americium, the usual kind, the orbital moment cancels the spin, so americium may really have no moment.", "r²SCAN puts the filled 5f levels of americium too high and the empty ones too low, so the real gap may be much wider than r²SCAN's, as it was by 1.5 to 2 eV in our tests of three dioxides.", "With spin–orbit coupling a gap in r²SCAN+rVV10 is usually too narrow, so it needn't be nearer the real one than the gap without.", "r²SCAN+rVV10 can choose the wrong magnetic order, or give one to a crystal that really has none."], "caution": "The crystal's structure or ground state is in some doubt; see the notes after the results.", "structure": {"cell": {"a": 6.919, "b": 12.053, "c": 6.721, "beta": 110.51}, "sites": [["Li", "2a", 0, 0, 0], ["Li", "2a", 0, 0.3394, 0], ["Li", "2b", 0, 0.5037, 0.5], ["Am", "2a", 0, 0.6696, 0], ["Br", "4c", 0.2451, 0.4953, 0.2537], ["Br", "4c", 0.2386, 0.1607, 0.2475], ["Br", "4c", 0.2411, 0.3436, 0.7602]], "relaxed_in": "r²SCAN+rVV10", "starting_structure": "a guess, made by putting other elements into another crystal's structure, with its cell estimated from like compounds, by learned potentials and a fit to DFT's volumes"}, "values": {"sites": {"Li1": {"Vzz_1e21_V_per_m2": 0.055, "asymmetry": 0.08, "isotope": "7Li", "quadrupole_coupling_size_MHz": 0.053, "highest_NQR_line_MHz": 0.026}, "Li2": {"Vzz_1e21_V_per_m2": -0.029, "asymmetry": 0.3, "isotope": "7Li", "quadrupole_coupling_size_MHz": 0.028, "highest_NQR_line_MHz": 0.014}, "Li3": {"Vzz_1e21_V_per_m2": -0.019, "asymmetry": 0.38, "isotope": "7Li", "quadrupole_coupling_size_MHz": 0.018, "highest_NQR_line_MHz": 0.009}, "Am": {"Vzz_1e21_V_per_m2": null}, "Br1": {"Vzz_1e21_V_per_m2": -5.5, "asymmetry": 0.35, "Vzz_axis": "towards a neighbouring Li", "isotope": "79Br", "quadrupole_coupling_size_MHz": 41.1, "highest_NQR_line_MHz": 20.9}, "Br2": {"Vzz_1e21_V_per_m2": -4.86, "asymmetry": 0.44, "Vzz_axis": "towards a neighbouring Li", "isotope": "79Br", "quadrupole_coupling_size_MHz": 36.3, "highest_NQR_line_MHz": 18.7}, "Br3": {"Vzz_1e21_V_per_m2": 8.86, "asymmetry": 0.18, "Vzz_axis": "along its bonds to Am and Li", "isotope": "79Br", "quadrupole_coupling_size_MHz": 66.2, "highest_NQR_line_MHz": 33.3}}}, "ground_state": {"method": "r²SCAN+rVV10", "program": "dft", "energy_above_hull_meV_per_atom": 27, "magnetic_order": "ferromagnetic", "kind_of_order_is_decided_in_this_method": false}, "notes_on_the_results": {"notes": ["In 10²¹ V/m², Vzz comes out as +8.92 (asymmetry 0.07) at Am. That isn't given as a value, since the f shell may be partly filled, and this calculation can't be relied on for which of its orbitals are filled.", "By Löwdin's projections, Br1's p orbital along the axis of Vzz holds 1.86 electrons, and the two across it 1.82 each on average; Br2's p orbital along the axis of Vzz holds 1.86 electrons, and the two across it 1.82 each on average; Br3's p orbital along the axis of Vzz holds 1.78 electrons, and the two across it 1.87 each on average. These counts move charge from anions to cations, so they compare only between sites with like neighbours, and to about 0.03 electron. In our tests an imbalance of under 0.2 electron followed the gradient poorly.", "The remaining notes are on the crystal's structure and ground state.", "The magnetic order is undecided, since the lowest states are too close to rank with confidence.", "The gap depends on the order: in r²SCAN+rVV10 and on the same k-points, another state, with opposed spins and no net moment, has a gap that is 0.08 eV wider."]}, "run_times": {"this_property": ["r²SCAN+rVV10 single point with electric field gradients (10 atoms, 180 k-points, spin-polarised): 71 s on 16 vCPUs (Intel Xeon).", "r²SCAN+rVV10 single point (10 atoms, 180 k-points, spin-polarised): 1.9 min on 16 vCPUs (Intel Xeon).", "Together these used 49 vCPU-minutes."]}}